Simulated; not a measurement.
{"formula": "Pd3BBi", "space_group": "Pm-3m", "property": "orbital make-up of the electronic states", "method": {"name": "r²SCAN, with Löwdin's projections of the states", "program": "our DFT code", "known_error": "In our tests on 61 crystals, our DFT code and VASP agreed within 0.05 eV on a centre and 1 point on a share nine times in ten, but another choice of orbitals often changes a share by 10 to 60% of itself, and typically moves a centre by 0.1 eV, or by 0.3 for an early metal's d and 0.7 for a metal's p."}, "notes": ["Our DFT code projects the states on free atoms' orbitals, made orthogonal by Löwdin's method, and our own script averages over energy, so counts and shares are approximate.", "A shell's centre is the mean energy of the middle 80% of its filled states, over all its element's atoms, and its marks are the means around their 10% and 90% points. Its count includes its share of the bonds, so a formally empty shell has one too.", "Energies are from the Fermi level, and states are counted down to −12 eV, or −17 for B 2p, Bi 6s and Bi 6p. A shell may have gaps between its marks, so its centre is a mean and needn't be a level. Weight in a distant band can pull a mark far out, and the centre too.", "Densities of states are of both spins, and are converged to about 5%, except beside narrow peaks and in dips. Those at the Fermi level are averaged over about 0.1 eV, so beside a steep edge they take in its tail.", "The rest of the states lies in shells that aren't named, such as most elements' outer s, or in no orbital, as between the atoms. Most metals' empty p shells aren't projected on, so their neighbours' counts and shares take in part of that weight.", "These states are calculated without spin–orbit coupling, which would split Bi 6p."], "structure": {"cell": {"a": 4.306}, "sites": [["Pd", "3c", 0, 0.5, 0.5], ["B", "1b", 0.5, 0.5, 0.5], ["Bi", "1a", 0, 0, 0]], "relaxed_in": "r²SCAN", "starting_structure": "a calculated one from the Alexandria database"}, "values": {"filled_shells": {"Pd 4d": {"electrons_per_atom": 9.2, "centre_eV": -3.08, "lower_mark_eV": -5.2, "upper_mark_eV": -1.3}, "B 2p": {"electrons_per_atom": 2.4, "centre_eV": -4.15, "lower_mark_eV": -6.2, "upper_mark_eV": -0.3}, "Bi 6s": {"electrons_per_atom": 1.9, "centre_eV": -10.32, "lower_mark_eV": -11.9, "upper_mark_eV": -1.3}, "Bi 6p": {"electrons_per_atom": 2.9, "centre_eV": -3.56, "lower_mark_eV": -5.5, "upper_mark_eV": -0.6}}, "states_at_the_fermi_level_per_eV_per_atom": 0.46, "mean_states_per_eV_per_atom_in_ranges_from_the_fermi_level": {"−1.5 to 0 eV": 0.68, "−0.3 to 0 eV": 0.55, "0 to 0.3 eV": 0.35, "0 to 1.5 eV": 0.22}, "shares_at_the_fermi_level_percent": {"Pd 4d": 35, "B 2p": 29, "Bi 6p": 17, "Bi 6s": 5, "the rest": 13}, "states_at_the_fermi_level_per_eV_per_atom_of_its_element": {"Pd 4d": 0.27, "B 2p": 0.66, "Bi 6s": 0.11, "Bi 6p": 0.4}}, "ground_state": {"method": "r²SCAN", "program": "our DFT code", "energy_above_hull_meV_per_atom": 128, "magnetic_order": "none"}, "notes_on_the_results": {"notes": ["Within 1.5 eV of the Fermi level the density of states, per eV and atom and averaged over about 0.1 eV, is highest (1.47) at −0.70 eV. It stays above half of that from −0.88 to −0.53 eV. Within 1.5 eV of the Fermi level it is lowest (0.11) at the upper end of that range."]}, "run_times": {"this_property": ["Our DFT code, r²SCAN single point with density of states (5 atoms, 8×8×8 k-mesh, 15×15×15 k-mesh for the density of states): 19 s on 4 vCPUs (Intel Xeon)."]}}